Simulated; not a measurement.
{"formula": "Al4CO4", "space_group": "Cmc2_1", "property": "point defect", "of": {"defect": "N on O's site", "site": ["O", "4a", 0, 0.1952, 0.8448]}, "method": {"name": "r²SCAN supercell at one k-point, searched from several starting structures in PBEsol, relaxed in VASP, given its energies by single points in our DFT code, corrected for its size, and set against HSE06's band edges", "program": "VASP 6.6.1 for the supercells' structures, with our DFT code for their energies, our DFT code for the band edges and the permittivity, and pydefect 0.10.1 for the correction", "known_error": "Twenty-four acceptors' levels were 0.26 eV from measured ones on average, and mostly too deep; formation energies were 0.5 eV off for Schottky and Frenkel pairs, nearly all in halides, and a like calculation of neutral oxygen vacancies was 0.8 eV off. All those tests but the oxygen vacancies' had VASP's energies for the supercells, and not our DFT code's. The cells weren't relaxed again in our DFT code, which would usually change the energies only slightly. A capture's relaxation and emission peak are more sensitive to that."}, "notes": ["Charges from +1 to −1 were calculated, in a supercell of 72 atoms whose images lie 10.3 Å apart. There, at one mean-value k-point, away from Γ, VASP relaxed nine defect structures with PBEsol, and then, with r²SCAN, the best at each charge that the defect held. A relaxation stops, often at its first step in the second functional, once it is predicted to gain under 4 meV more in the first or 8 meV in the second, and that gain is counted. One that runs out of steps may have up to 50 meV left. The size correction (after Kumagai and Oba) uses a static permittivity of 5.7 to 6.3 by axis. Of three sites it is on the one that is lowest at a charge of −1, by 0.16 and 0.54 eV in PBEsol. Its other charges were started only there, and on another site its levels may differ.", "The remaining notes are on the crystal's structure and ground state.", "The gap in r²SCAN is typically 20 to 30% too narrow, by our tests."], "caution": "Some of these results are doubtful; see the notes after them.", "structure": {"cell": {"a": 5.738, "b": 8.539, "c": 9.095}, "sites": [["Al", "4a", 0, 0.0619, 0], ["Al", "4a", 0, 0.3986, 0.0804], ["Al", "8b", 0.2288, 0.3359, 0.7904], ["C", "4a", 0, 0.1952, 0.1747], ["O", "4a", 0, 0.1952, 0.8448], ["O", "4a", 0, 0.4418, 0.7008], ["O", "8b", 0.2449, 0.0652, 0.4661]], "relaxed_in": "r²SCAN", "starting_structure": "a measured one from the Crystallography Open Database"}, "values": {"host_band_gap_eV": 5.18, "stable_charges": [1, 0, -1], "transition_levels": [{"charges": "+1/0", "above_valence_band_eV": null, "below_conduction_band_eV": null}, {"charges": "0/-1", "above_valence_band_eV": 2.29, "below_conduction_band_eV": 2.9}], "formation_energy_with_fermi_level_at_valence_band_top_eV": {"+1": null, "0": 2.75, "-1": 5.04}, "formation_energy_with_fermi_level_in_mid_gap_eV": 2.45, "growth_for_these_energies": {"favours_the_defect": "most", "chemical_potentials_from_elements_at_0_K_eV": {"N": -2.86, "O": -5.25}, "in_equilibrium_with": ["elemental C", "solid AlN from the Materials Project"]}, "unpaired_electrons": {"+1": null, "0": 1, "-1": 0}, "capture_of_a_carrier": {"charge_before": 0, "captures": "electron", "zero_phonon_line_eV": 2.9, "relaxation_energy_eV": 0.92, "mean_phonon_energy_meV": 79, "huang_rhys_factor": null, "classical_barrier_to_nonradiative_capture_eV": null, "emission_peak_if_radiative_eV": 1.98, "emission_width_at_300_K_eV": 0.66}}, "ground_state": {"method": "r²SCAN", "program": "our DFT code", "energy_above_hull_meV_per_atom": 0, "magnetic_order": "none"}, "notes_on_the_results": {"notes": ["Aligned by the mean electrostatic potential, HSE06's valence-band top lies 0.62 eV below r²SCAN's, and its conduction-band bottom 0.22 eV above r²SCAN's, whose gap is 4.35 eV with the supercell's settings. Unless it is said below, a deep level stays put while those edges move, so its depth changes by that edge's shift.", "The formation energies and levels are from single points in our DFT code with r²SCAN, at the same k-point, on the structures that VASP relaxed: the perfect cell's and the defect's at charges of +1, 0 and −1. The elements' energies are our DFT code's too, as the chemical potentials are. The structures, the spins, the orbitals that decide which states count and the relaxation that follows a capture are VASP's. So are r²SCAN's own gap and band edges above, and the energy by which the perfect crystal traps a carrier, which therefore compares only roughly with the energies here.", "At a charge of −1, it has 3 Al at 1.79 to 1.83 Å, where O had 3 Al at 1.81 to 1.85 Å. At a charge of 0, with one unpaired electron and 71% of the atoms' spin on one N, it has 3 Al at 1.84 to 1.90 Å, where O had 3 Al at 1.81 to 1.85 Å. At a charge of +1, it has 4 Al at 1.81 to 2.09 Å and 1 C at 1.92 Å, where O had 3 Al at 1.81 to 1.85 Å, and lies 0.9 Å off the site.", "At a charge of 0 the defect can capture an electron from the conduction-band bottom, which frees 2.90 eV. The atoms then move, by 1.4 amu^½ Å in mass-weighted distance, and give 0.92 eV to phonons, so the emission peaks at 1.98 eV. Of that relaxation, 0.30 eV is the correction for the cell's size, mostly for the ions' polarisation beyond it. The motion and its forces are only those within the cell. By the forces that set off that motion, the phonons' mean energy is 79 meV. That makes the band 0.63 eV wide at half its height in the cold, and 0.66 eV at 300 K. The classical barrier to capture and the Huang–Rhys factor are too sensitive to the small forces that were left on the initial structure to be given. Any error in HSE06's gap passes into these energies. Stiff modes rule the phonons' mean energy, so a Huang–Rhys factor made from it would be a lower bound. In our tests in GaN, this method's emission peaks were 0.15 to 0.9 eV too low.", "N₂ and O₂ are taken as no richer than at 1000 K and 1 bar, and all else is at 0 K. With the Fermi level less than 0.14 eV below the conduction-band bottom its energy is below zero, so it would form until it had pushed the Fermi level back.", "The level (+1/0) lies inside r²SCAN's own valence band, and would leave the gap if it moved with that edge to HSE06's. By this method, the last hole at a charge of +1 is bound hardly more deeply, if at all, than one that traps itself in the perfect crystal, which gains 0.84 eV with its self-interaction avoided. So it may belong or pass to the host, and that charge may not be stable. Only the nearest neighbours are listed, so longer bonds may be left out. HSE06 often makes so wide a gap too narrow, by a few tenths of an eV or, in the widest, by over 2 eV, so levels may lie further from one edge or both than is given, and one just inside the true gap may be missed. The edges' error also passes into the formation energies of charged states, and of those with a shallow or localised carrier.", "With two or more holes, this defect may have a lower structure than the search found, since the atoms around it can then bond or move in more ways than were tried. So the values that this is likeliest to change aren't given, and the others are for the structures that were found."]}, "run_times": {"this_property": ["Our DFT code, r²SCAN single point, 5 runs: from 12 s (72 atoms, 1 k-point, charged cell) to 29 s (72 atoms, 1 k-point, spin-polarised) on 4 vCPUs (Intel Xeon), summing to 95 s.", "Our DFT code, HSE06 single point with band energies (18 atoms, 32 k-points, bands at 2 k-points): 55 s on 16 vCPUs (Intel Xeon).", "Our DFT code, r²SCAN single point with band energies (18 atoms, 108 k-points, bands at 4 k-points): 9 s on 4 vCPUs (AMD EPYC).", "Our DFT code, r²SCAN DFPT Γ-point phonons, permittivity and Born charges with their ground state (18 atoms, 48 k-points, further k-points of its own for the field's response): 18 s on 16 vCPUs (AMD EPYC).", "pydefect, finite-size charge corrections, 10 runs: 2 to 3 s each on 4 vCPUs (AMD EPYC), summing to 28 s.", "Its runs, timed or not, include those on the perfect crystal, and any on an element, but not those behind its hull of competing phases."]}}